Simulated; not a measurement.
{"formula": "BaPd4O8", "space_group": "R-3m", "property": "refractive index and optical absorption", "method": {"name": "r²SCAN by independent particles, moved to HSE06's gap, without excitons, local fields, phonons or spin–orbit coupling", "program": "dft", "known_error": "We have no test on magnets, and in our tests on 54 other crystals with direct gaps over 1.2 eV, it missed the refractive index measured below the gap by 3% on average."}, "notes": ["The onsets share the error of HSE06's gap. In our one test on a magnet of a 4d or 5d metal HSE06's gap was about 2 eV wider than the measured one, and in 44 magnetic insulators of 3d metals it missed by 0.7 eV on average.", "The remaining notes are on the crystal's structure and ground state.", "r²SCAN can choose the wrong magnetic order, or give one to a crystal that really has none."], "caution": "Some of these results are doubtful; see the notes after them.", "structure": {"cell": {"a": 6.203, "c": 19.089}, "sites": [["Ba", "3a", 0, 0, 0], ["Pd", "3b", 0, 0, 0.5], ["Pd", "9d", 0.5, 0, 0.5], ["O", "6c", 0, 0, 0.2181], ["O", "18h", 0.1544, 0.8456, 0.1121]], "relaxed_in": "r²SCAN", "starting_structure": "a calculated one from the Alexandria database"}, "values": {"refractive_index_at_long_wavelengths": 2.47, "electronic_permittivity": 6.1, "refractive_index_at_589_nm": 2.82, "refractive_index_at_589_nm_by_polarisation": {"across c": 3.02, "along c": 2.36}, "birefringence_at_long_wavelengths": 0.509, "birefringence_at_589_nm": 0.783, "abbe_number": null, "onset_of_direct_absorption_at_1_per_μm_eV": 1.42, "onset_above_band_gap_eV": 0.05, "onset_of_direct_absorption_at_10_per_μm_eV": 2.19, "direct_absorption_at_589_nm_per_μm": 8.1, "efficiency_of_an_ideal_solar_cell_0.5_μm_thick_by_direct_absorption_percent": 28.8}, "ground_state": {"method": "r²SCAN", "program": "dft", "energy_above_hull_meV_per_atom": 83, "magnetic_order": "antiferromagnetic"}, "notes_on_the_results": {"notes": ["Every transition is moved up by 1.20 eV, which makes the least direct gap 1.38 eV, as in HSE06. That is also its band gap.", "The transition across r²SCAN's least direct gap is forbidden or nearly so: its Kane energy 2|p|²/m is under 0.01 eV. No transition at that point up to 3.0 eV higher has a mean Kane energy of 1 eV.", "Some polarisation reaches 1 per μm at 1.39 eV, and at 1.53 eV all of them do, a spread of 0.15 eV. By axis, it is first reached at 1.41 eV across c and 1.53 eV along c.", "Up to 8 eV, the mean ε₂, smoothed by 0.1 eV, has 5 peaks, of which the lowest in energy and the most prominent are 1.4 at 1.6 eV, 2.0 at 2.2 eV, 9.0 at 4.5 eV and 9.8 at 5.2 eV.", "Light of 589 nm lies above the direct gap, so the index there is the real part of a complex one, which we haven't tested and which can change fast with the wavelength. The mean index rises by 0.2800 from 656 to 486 nm, for an Abbe number of 6.4, which doesn't count, since the crystal absorbs at or near those wavelengths.", "Sunlight (AM1.5G) offers 33.8 mA/cm² above the band gap of 1.38 eV, of which a film 500 nm thick on a mirror, with no reflection at its front, absorbs 29.1. With only the radiative loss of a perfect absorber with that gap, a film's efficiency would be 28.8%. That is as uncertain as the absorption near the edge.", "The shift exceeds the gap that it corrects, so the strength of the absorption near the edge is uncertain. Where that absorption is strong, the index is uncertain too, even at long wavelengths. In a magnet one shift for all transitions is crude, and those within an ion's own shell, which colour many such crystals, are missing.", "The order of its spins splits polarisations that the given structure makes alike, so the spread of the onsets is unsure, and the birefringence may owe something to that order.", "HSE06 can hold up moments and open a false gap in a compound of a 4d or 5d metal that is really a metal, as many ruthenates and molybdates are.", "The remaining notes are on the crystal's structure and ground state.", "Without a U, the gap in r²SCAN of a compound with moments on an open d shell can be several times too narrow."]}, "run_times": {"this_property": ["HSE06 single point with band energies (26 atoms, 24 k-points, bands at 7 k-points, spin-polarised): 2.2 min on 16 vCPUs (Intel Xeon).", "r²SCAN single point with independent-particle optics (26 atoms, 256 k-points, 267 bands, k·p interpolation between the k-points, spin-polarised): 3.4 min on 16 vCPUs (AMD EPYC).", "r²SCAN single point with independent-particle optics (26 atoms, 256 k-points, 1 k-point for the optics, 81 empty bands, spin-polarised): 60 s on 16 vCPUs (AMD EPYC).", "Together these used 1.8 vCPU-hours."]}}